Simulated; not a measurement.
{"formula": "AgC6F5", "space_group": "Cmcm", "property": "electronic permittivity and Born charges", "method": {"name": "HSE06 perturbation theory, with the ions held, on the structure from r²SCAN+rVV10", "program": "dft", "known_error": "In our tests of HSE06 on 19 crystals without moments, the electronic permittivity was typically 2% from the measured one, and at worst 35% too low."}, "notes": ["Those differ slightly, which adds to the error of any difference between the runs, and can by itself fail a check.", "The indices and the reflectance, at normal incidence, hold well below the gap and above the vibrations, and the polarisability is by Clausius and Mossotti's relation. A single permittivity is a mean over directions, and the single index and the reflectance follow from the mean electronic permittivity. The principal indices are listed lowest first, and the birefringence is their spread.", "Tensors have x along a and y in the plane of a and b, and a Born tensor is that of the atom at its site's listed position, with a row for each direction of the field. An element's sites are numbered in the structure's order.", "The structure's stability wasn't tested in HSE06.", "The remaining notes are on the crystal's structure and ground state.", "r²SCAN+rVV10 puts Cu's and Ag's filled d levels too high, so such a compound's gap is typically 1 to 2 eV too narrow, and can close."], "caution": "Some of these results are doubtful; see the notes after them.", "structure": {"cell": {"a": 9.677, "b": 11.279, "c": 5.517}, "sites": [["Ag", "4a", 0, 0, 0], ["C", "4c", 0, 0.1503, 0.25], ["C", "4c", 0, 0.4008, 0.25], ["C", "8g", 0.1216, 0.2168, 0.25], ["C", "8g", 0.1239, 0.3393, 0.25], ["F", "4c", 0, 0.5186, 0.25], ["F", "8g", 0.2429, 0.3996, 0.25], ["F", "8g", 0.245, 0.1619, 0.25]], "relaxed_in": "r²SCAN+rVV10", "starting_structure": "a measured one from the Crystallography Open Database"}, "values": {"electronic_permittivity": 2.89, "refractive_index": 1.7, "principal_refractive_indices": [1.55, 1.682, 1.854], "birefringence": 0.304, "reflectance_below_the_gap": 0.067, "electronic_polarisability_Å3_per_formula_unit": 13.9, "electronic_permittivity_tensor": [[2.83, 0, 0], [0, 3.44, 0], [0, 0, 2.4]], "born_charges_e": [{"site": "Ag", "mean": 0.73, "tensor": [[0.69, 0, 0], [0, 0.88, -0.04], [0, -0.07, 0.61]]}, {"site": "C1", "mean": -0.61, "tensor": [[-0.65, 0, 0], [0, -0.78, 0], [0, 0, -0.4]]}, {"site": "C2", "mean": 0.96, "tensor": [[0.4, 0, 0], [0, 2.27, 0], [0, 0, 0.2]]}, {"site": "C3", "mean": 0.74, "tensor": [[1.55, -0.83, 0], [0.31, 0.57, 0], [0, 0, 0.1]]}, {"site": "C4", "mean": 0.65, "tensor": [[1.3, 1.06, 0], [0.94, 0.47, 0], [0, 0, 0.18]]}, {"site": "F1", "mean": -0.84, "tensor": [[-0.22, 0, 0], [0, -2.11, 0], [0, 0, -0.19]]}, {"site": "F2", "mean": -0.81, "tensor": [[-1.5, -0.76, 0], [-0.89, -0.79, 0], [0, 0, -0.14]]}, {"site": "F3", "mean": -0.69, "tensor": [[-1.46, 0.57, 0], [0.18, -0.38, 0], [0, 0, -0.25]]}]}, "ground_state": {"method": "r²SCAN+rVV10", "program": "dft", "energy_above_hull_meV_per_atom": 391, "magnetic_order": "none"}, "notes_on_the_results": {"notes": ["The field's k-mesh was a little too coarse. So HSE06's response is corrected by two thirds of the change that r²SCAN shows from that mesh to a converged one, since HSE06's electronic permittivity changed by about that share in our tests. Uncorrected, the mean electronic permittivity is 2.86."]}, "run_times": {"this_property": ["HSE06 single point (24 atoms, 8 k-points): 14 s on 16 vCPUs (AMD EPYC).", "HSE06 DFPT permittivity and Born charges with their ground state (24 atoms, 8 k-points): 6.7 min on 16 vCPUs (AMD EPYC).", "r²SCAN DFPT permittivity and Born charges with their ground state (24 atoms, 8 k-points): 96 s on 4 vCPUs (AMD EPYC).", "r²SCAN DFPT permittivity and Born charges with their ground state (24 atoms, 32 k-points, further k-points of its own for the field's response): 15 s on 16 vCPUs (AMD EPYC).", "Together these used 2.0 vCPU-hours."]}}